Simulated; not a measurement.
{"formula": "Sc2CoAgGa4", "space_group": "Amm2", "property": "Bader charges", "method": {"name": "r²SCAN, with Bader's analysis of the density", "program": "our DFT code", "known_error": "In our tests on over 100 crystals, our DFT code's and VASP's mean charges of an element differed by 0.01 e in the median, and by about 0.3 e at most, in perchlorates, where our DFT code's match a calculation with all the electrons."}, "notes": ["A Bader charge is not an oxidation state: in a salt it's usually smaller, and in an alloy it also counts how the atoms share the space.", "Our own script averages the atoms' charges, and gives any maximum of the density on a bond between two like atoms of a non-metal or metalloid to those atoms.", "Electrons between the atoms, as in an electride, count as an atom's unless the density has a maximum there.", "The remaining notes are on the crystal's structure and ground state.", "r²SCAN puts the magnetic metals Cr, Fe and Co too low in energy beside many of their compounds, so one that has been made can seem unstable, most of all where that element is among its competing phases."], "caution": "The crystal's structure or ground state is in some doubt; see the notes after the results.", "values": {"mean_charges_e": {"Sc": 1.54, "Co": -0.77, "Ag": -1.01, "Ga": -0.33}, "mean_basin_volumes_Å3": {"Sc": 11.7, "Co": 16.3, "Ag": 20.6, "Ga": 17.8}}, "structure": {"cell": {"a": 6.475, "b": 4.167, "c": 9.753}, "sites": [["Sc", "2a", 0, 0, 0], ["Sc", "2b", 0.5, 0, 0.1579], ["Co", "2a", 0, 0, 0.2766], ["Ag", "2b", 0.5, 0, 0.8708], ["Ga", "4c", 0.1905, 0, 0.7035], ["Ga", "4c", 0.2857, 0, 0.441]], "relaxed_in": "r²SCAN", "starting_structure": "a calculated one from the Open Quantum Materials Database"}, "ground_state": {"method": "r²SCAN", "program": "our DFT code", "energy_above_hull_meV_per_atom": 84, "magnetic_order": "antiferromagnetic", "kind_of_order_is_decided_in_this_method": false}, "notes_on_the_results": {"notes": ["The remaining notes are on the crystal's structure and ground state.", "The magnetic order is undecided, since the lowest states are too close to rank with confidence. Only some starts reach its moments, and DFT often gives such a metal moments that the real one lacks, so this one's may not be real."]}, "run_times": {"this_property": ["Our DFT code, r²SCAN single point with Bader charges (16 atoms, 400 k-points, spin-polarised): 2.7 min on 16 vCPUs (AMD EPYC)."]}}